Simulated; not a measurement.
{"property": "XPS core-level shifts at a defect", "host": "monoclinic HfO₂", "formula": "HfO2", "space_group": "P2_1/c", "defect": "C on a site of O next to S on a site of O", "symbol": "C_O–S_O(-2)", "charge": -2, "series": ["Core-level shifts of C in monoclinic HfO₂", "Core-level shifts of S in monoclinic HfO₂", "Core-level shifts of the host's atoms around a guest on a site of O next to S on a site of O in monoclinic HfO₂"], "method": "Every value is calculated by DFT, and not measured, in the plane-wave PAW program VASP 6.6.1. The cell has 144 sites, on a lattice from r²SCAN in our DFT code, with one mean-value k-point, a cutoff of 410 eV and the PAW files C, Hf_sv_GW, O and S_GW. The start is the lowest state of this charge in an earlier search of many sites, shapes and spins, in r²SCAN and HSE06. Its relaxation is in the meta-GGA r²SCAN, as a closed shell. That state's bonds, charges and core levels are used to choose at most three atoms, within 5.5 Å of the defect. On that structure, r²SCAN, the screened hybrid HSE06 and the GGA PBEsol give each one's binding energy as the difference of two total energies (ΔSCF), without and with a whole core hole. Its electron leaves the cell, the valence electrons relax, and the atoms and the other core electrons are held. The hole has no spin, and there is no spin–orbit coupling. Such an energy holds a constant of the PAW file, so only its shift is given, from a reference in the same supercell. Our own code aligns each cell with the perfect one by its far atoms' core levels, and takes out the potential of a charged defect's images, as Kumagai and Oba's point charges (Phys. Rev. B 89, 195205) in the crystal's calculated static permittivity. Bader charges are from critic2, with the smooth valence density summed in the whole density's basins, so they can differ from all-electron ones. The warm-ups start from neutral atoms' density, which in a charged cell draws a harmless warning from VASP's mixer (BRMIX).", "definitions": "A positive shift is to a higher binding energy. It's that between two peaks of one sample, with one Fermi level, in the limit of few defects. A defect that moves the Fermi level also moves all the peaks together, which isn't counted. A charged defect's own potential is counted, with no screening by free carriers or by a nearby defect of the other sign. The initial-state part is from the Kohn–Sham core level in the ground state, and the screening part is the rest, which is negative where the electrons screen the hole better than at the reference. The final state is the one that an SCF with a closed shell reached, and there are no satellites, widths or intensities. Few atoms lie beside a dilute defect, so a shift doesn't show that its peak could be seen. A small v is a vacancy.", "lab_check": "This method missed its lab check, whose mark was a mean miss of 25%. On 36 shifts of a host's atom with one or two known bonds changed, r²SCAN's mean miss was 0.63 eV, or 56% of the measured shifts' mean size (59% in HSE06 and 52% in PBEsol). Of the 34 that were measured at 0.3 eV or more, it gave 33 the right sign and 1 almost no shift, but it gave the smaller shift of Si–H in silicon the wrong sign. All are lines of O, C, Si, Ge or As, so no metal's line was checked, and none was measured at a lone defect in a bulk crystal. They are of the same bond at a surface, at an interface or in a film, where its strain, screening and charge differ. Our shift was too large in 13 of the 14 where our defect was charged (mostly O–H), and too small in 15 of the 22 where it was neutral. On 6 shifts between two forms of a guest, mostly in heavily doped or implanted samples, r²SCAN's mean miss was 2.55 eV (89%), with every sign right. Most of that miss is from two shifts in SiO₂ between forms of opposite charge, which it made about 2.5 times too large.", "known_error": "In our tests in r²SCAN, a cell about twice as large moved 35 shifts at 16 charged defects by a mean 0.02 eV (1.5% of their mean size) and at most 0.08, and 12 shifts at 6 neutral ones by a mean 0.04 eV (6%) and at most 0.15, at a deep defect in silicon. A cutoff of 600 eV with harder PAW files for the light elements moved 20 shifts by a mean 0.01 eV (0.7%). Like atoms' core levels in the perfect cells differ by up to 0.04 eV, and mostly by under 0.01, so a shift of under 0.1 eV means little. Searching 61 defects again, with three times the random moves, found a lower state at 7 of their 183 stable charges (4%).", "notes": ["A list of an atom's neighbours stops at twelve or fourteen, and may skip mere contacts, so more atoms can lie within its range of lengths.", "In our tests on a few gas molecules, the frozen core of this PAW file for S made S 2p shifts about 6% larger than all-electron ΔSCF's in PySCF.", "In our tests on a few gas molecules, this PAW file for Hf, with its frozen core, made Hf 4f shifts from the HfO₂ molecule's line about 0.3 eV (19%) larger than all-electron ΔSCF's in PySCF."], "lines": [{"line": "C 1s", "atom": "C1", "which": "the defect's own C", "neighbours_in_r²SCAN": "4 Hf at 2.09 to 2.17 Å and 2 O at 2.61 to 2.69 Å", "Bader_charge_in_r²SCAN_e": -1.82, "against": "the line of C_i(+4) in the same crystal", "shift_eV": {"r²SCAN": -12.33, "HSE06": -12.46, "PBEsol": -11.59}, "agreement_between_methods": "The three methods agree on the sign. They span 0.87 eV, or 7% of their mean size.", "parts_in_r²SCAN_eV": {"initial_state": -10.82, "screening": -1.51}, "alignment_and_images_included_in_r²SCAN_eV": -1.05, "reference_sites_in_r²SCAN": [{"neighbours": "4 O at 1.39 to 1.43 Å and 4 Hf at 2.61 to 2.81 Å", "Bader_charge_e": 2.1}]}, {"line": "S 2p", "atom": "S2", "which": "the defect's own S", "neighbours_in_r²SCAN": "5 Hf at 2.37 to 3.16 Å and 8 O at 2.68 to 3.03 Å", "Bader_charge_in_r²SCAN_e": -1.12, "against": "the line of S_O(0) in the same crystal", "shift_eV": {"r²SCAN": -0.4, "HSE06": -0.4, "PBEsol": -0.38}, "agreement_between_methods": "The three methods agree on the sign. They span 0.02 eV, or 5% of their mean size.", "parts_in_r²SCAN_eV": {"initial_state": -0.37, "screening": -0.03}, "alignment_and_images_included_in_r²SCAN_eV": -0.35, "reference_sites_in_r²SCAN": [{"neighbours": "5 Hf at 2.37 to 3.18 Å and 8 O at 2.68 to 3.00 Å", "Bader_charge_e": -1.11}]}, {"line": "Hf 4f", "atom": "Hf3", "which": "the Hf whose bonds the defect changes most, or one of several such, which is on or near a site of its own, 2.1 Å from the nearest part of the defect", "neighbours_in_r²SCAN": "1 C at 2.09 Å, 5 O at 2.12 to 2.27 Å and 1 S at 2.39 Å", "Bader_charge_in_r²SCAN_e": 2.39, "against": "the line of Hf in the perfect crystal", "shift_eV": {"r²SCAN": -1.67, "HSE06": -1.72, "PBEsol": -1.57}, "agreement_between_methods": "The three methods agree on the sign. They span 0.15 eV, or 9% of their mean size.", "parts_in_r²SCAN_eV": {"initial_state": -1.23, "screening": -0.44}, "alignment_and_images_included_in_r²SCAN_eV": -0.27, "reference_sites_in_r²SCAN": [{"neighbours": "7 O at 2.04 to 2.25 Å", "Bader_charge_e": 2.65}]}], "structure_in_r²SCAN": {"shape": "One C lies on a 4-fold site of O, with 4 Hf at 2.09 to 2.17 Å and 2 O at 2.61 to 2.69 Å. One S lies 0.73 Å from a 3-fold site of O, with 4 Hf at 2.37 to 3.02 Å and 8 O at 2.68 to 3.03 Å. Those two atoms are 3.51 Å apart. The site of O that holds C is of kind 1 of 2, which has 4 Hf at 2.14 to 2.25 Å in the perfect crystal. The site of O that holds S is of kind 2 of 2, which has 3 Hf at 2.04 to 2.14 Å in the perfect crystal.", "largest_force_eV_per_Å": 0.03, "triplet_above_the_closed_shell_at_this_structure_and_k_point_eV": 3.18, "nearest_and_most_shifted_atoms": {"columns": "atom, x, y and z (Å from the defect's middle), Bader charge (e), and initial-state shift (eV; C 1s, Hf 4f, O 1s and S 2p) from its own site in the perfect crystal, or for one of the defect's own atoms from its reference", "rows": ["C1 -1.539 0.425 0.723 -1.82 -10.82", "S2 1.539 -0.424 -0.723 -1.12 -0.37", "Hf3 -0.725 -1.137 -0.411 +2.39 -1.23", "Hf4 -0.913 1.863 2.124 +2.50 -1.05", "Hf5 -3.087 -0.626 1.735 +2.49 -1.07", "Hf6 -2.631 1.456 -0.839 +2.51 -1.01", "Hf7 2.593 1.687 -0.962 +2.53 -0.40", "Hf8 2.005 -0.726 1.763 +2.57 -0.25", "O9 -3.961 0.011 -0.161 -1.29 -0.66", "O10 0.551 -2.892 -1.071 -1.29 -0.74", "O11 -2.048 3.057 0.520 -1.35 -0.52", "O12 3.591 0.488 0.780 -1.36 -0.32", "O13 -1.111 0.346 -1.972 -1.35 -0.52", "O14 -1.988 0.380 3.439 -1.35 -0.46", "O15 1.875 1.092 -3.006 -1.30 -0.47", "O16 3.148 -2.314 0.589 -1.35 -0.36"]}, "references": {"C_i(+4)": "One C lies between the sites, with 4 O at 1.39 to 1.43 Å and 4 Hf at 2.61 to 2.81 Å. Of the host's other atoms, these have drawn apart: Hf–O from 2.14 to 2.90 Å, O–Hf from 2.16 to 2.97 Å and Hf–O from 2.14 to 2.81 Å.", "S_O(0)": "One S lies 0.70 Å from a 3-fold site of O, with 4 Hf at 2.37 to 3.05 Å and 8 O at 2.68 to 3.00 Å. The site of O that holds S is of kind 2 of 2, which has 3 Hf at 2.04 to 2.14 Å in the perfect crystal."}, "primitive_cell_Å": ["5.1136 0.0000 -0.0068", "0.0000 5.1816 0.0000", "-0.8647 0.0000 5.2237"], "supercell_matrix": [[-1, 2, -1], [1, 2, 1], [2, -1, -1]], "nearest_image_Å": 12.4}, "run_times": ["r²SCAN relaxation in VASP, with core levels and a triplet's single point, 3 runs (144 to 145 atoms): 564 to 586 s each on 16 vCPUs (AMD EPYC).", "r²SCAN relaxation of the perfect cell in VASP, with core levels and Bader charges (144 atoms): 341 s on 16 vCPUs (AMD EPYC).", "r²SCAN single point in VASP, and its Bader charges in critic2, 4 runs (144 to 145 atoms): 224 to 348 s each on 16 vCPUs (AMD EPYC, Intel Xeon).", "r²SCAN single points without a core hole and with each, in VASP, from a semilocal warm-up, 5 runs (144 to 145 atoms): 305 to 1,324 s each on 16 vCPUs (AMD EPYC, Intel Xeon).", "HSE06 single point without a core hole, in VASP, from a semilocal warm-up, 4 runs (144 to 145 atoms): 1,096 to 2,085 s each on 16 vCPUs (AMD EPYC, Intel Xeon).", "HSE06 single point with a core hole, in VASP, from a semilocal warm-up, 8 runs (144 to 145 atoms): 1,254 to 3,117 s each on 16 vCPUs (AMD EPYC, Intel Xeon).", "PBEsol single points without a core hole and with each, in VASP, from a semilocal warm-up, 5 runs (144 to 145 atoms): 185 to 752 s each on 16 vCPUs (AMD EPYC, Intel Xeon).", "PBEsol single point without a core hole, in VASP, from a semilocal warm-up (144 atoms): 222 s on 16 vCPUs (AMD EPYC)."]}